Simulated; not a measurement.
{"property": "hyperfine couplings of a paramagnetic defect, as ESR and ENDOR would see them", "host": "Hf₀.₅Zr₀.₅O₂ in hafnia's polar orthorhombic form, with Hf and Zr in alternate (001) planes", "formula": "HfZrO4", "defect": "C on a site of O next to Y on a site of Zr", "symbol": "C_O–Y_Zr", "charge": 2, "spin_S": "1/2", "lies_on": "site 4 of O's 4 kinds (2 Hf and 2 Zr at a mean 2.19 Å in the crystal)", "method": "Every coupling is calculated by DFT, and not measured, in the plane-wave PAW program VASP 6.6.1 (a patched build), with the tensors as in Szász, Hornos, Marsman and Gali (Phys. Rev. B 88, 075202). Each is under its method's name: the screened hybrid HSE06; DD-PBE0, an unscreened hybrid with a share of 1/ε∞ = 0.205 of exact exchange (with ε∞ from r²SCAN in our DFT code); the meta-GGA r²SCAN; or the GGA PBEsol. With less exact exchange a trapped carrier tends to spread further. The cell has 144 sites, on r²SCAN's lattice from our DFT code, with the Γ point alone, a cutoff of 400 eV and the PAW files C, Hf_sv, O, Y_sv and Zr_sv_GW. The starting structure and the spin came from an earlier search over sites, shapes and spins, in r²SCAN and HSE06 in our DFT code. HSE06 relaxed it at that spin, aiming at forces under 0.05 eV/Å. Each method was then made self-consistent at that one structure and spin, from HSE06's orbitals. The contact term includes VASP's perturbative term for the core's polarisation at C and O, which VASP finds with a GGA's potential in every method. It leaves out the frozen core's polarisation at Hf, Y and Zr. No quadrupole coupling is given for Hf, as the field gradient there depends too much on the PAW file or on spin–orbit coupling. The calculation is scalar-relativistic, with no spin–orbit coupling, and so has no g shift and no orbital term. It has no vibrations either. Nuclear spins, moments and abundances are from EasySpin's table, after Stone (IAEA INDC(NDS)-0658 and 0650).", "lab_check": "For nuclei other than transition-metal guests' own, the method passed its check against 73 measured couplings of 45 centres: HSE06's median error in a coupling's size was 7%, with 65 within 30%. DD-PBE0's was 7%, r²SCAN's 10% and PBEsol's 19%. HSE06's median error in 16 measured quadrupole couplings' sizes was 8%, and 58 of 71 centres had the point group of their source's model. Signs weren't checked, and many of the measured values were read from abstracts or from others' tables. Another 8 measured centres have no finished calculation.", "known_error": "In tests in HSE06 on a few centres, the largest coupling of the atom with the most spin changed by up to 7% in a cell twice as large (5 centres, in SiC, AlN, Si₃N₄ and HfO₂), by up to 3% with a higher cutoff and finer grids (9 centres), and by under 1% when relaxed further (10). In the first two of those tests, weaker couplings changed by up to 11% and 6%. All of those were at the Γ point. For five more centres in smaller cells of InGaZnO₄, In₂O₃ and ZnO, three of them at a mean-value point, the higher cutoff and finer grids changed none by over 4%. In narrower gaps the spin reaches further, and the errors are larger: for Se⁺ in Si, in PBEsol, 512 sites on a mesh changed the nearest Si's coupling by about 20%, and a weaker one by over a factor of two. Each PAW file was tested on a few small radicals or free ions, against all-electron X2C in PySCF in the same functional, with the coupling's operator by our own code. Each isotope below has VASP's error in a for the worst test with s-like spin, and for the worst with pure p or d spin, whose a comes from polarisation alone, where there was such a test. Those errors are percentages of the all-electron HSE06 value, and a positive one lies on the side away from zero. With p or d spin, much of r²SCAN's and PBEsol's difference from HSE06 in a is this error in the core's treatment, so b and the atoms' spins compare the functionals more fairly. The field gradients weren't tested in that way. Quadrupole couplings of B, Zn, Ga, Ge and In may be somewhat off. Searching 61 defects again, with three times the random moves, found a lower state at 7 of their 183 stable charges (4%).", "definitions": "Couplings are for H = S·A·I, with the state's whole spin S, and include the sign of the isotope's magnetic moment. The isotropic part a is the contact term. The axial part b is half of the dipolar principal value of largest size, so an axial tensor has a + 2b along its axis and a − b across it. At g = 2, 28.0 MHz splits a line by 1 mT. Vzz is the electric field gradient's principal value of largest size, and η is |Vxx − Vyy|/|Vzz|. In the methods other than HSE06, b and Vzz are from the principal values whose axes lie nearest to HSE06's. An atom's spin is the net spin, in electrons, of all the space that is nearer to it than to any other atom, so a vacancy's is shared among its neighbours. The parts by angular momentum are those within its PAW sphere, which misses much of a diffuse orbital and can take in some of a neighbour's. Places are in Å from the defect's middle. They and the axes are in the Cartesian frame of the primitive cell below. A small v is a vacancy.", "notes": ["A small a of Zr is rough, and wasn't used in finding the point group. The couplings were calculated with VASP's fine grid doubled. "], "structure_in_HSE06": {"in_words": "One C lies between the sites, with 2 O at 1.38 to 1.39 Å, 1 Hf at 2.26 Å and 2 Zr at 2.34 to 2.75 Å. One Y lies on a 7-fold site of Zr, with 7 O at 2.11 to 2.82 Å. A 4-fold site of O is empty, 1.56 Å from the C and 2.39 Å from the Y. Those two atoms are 3.30 Å apart.", "atoms_as_element_x_y_z_spin": ["C -0.20 1.49 -0.24 0.56", "Y 0.69 -1.50 0.84 0.00", "O 1.08 1.99 -0.02 0.09", "O -1.08 2.55 -0.14 0.08", "O 1.48 -3.20 -0.14 0.00", "O 2.01 -0.25 2.02 0.00", "O -0.07 -2.43 2.70 0.00", "Hf 1.00 1.01 -2.10 0.08", "O -1.21 -2.28 -0.11 0.00", "Zr -2.19 0.96 0.87 0.07", "O -0.74 -0.04 2.00 0.03", "O -0.68 -0.02 -2.97 0.01", "Hf -1.81 -1.49 -1.90 0.00", "O 2.11 -0.22 -0.67 0.00", "O -2.97 -0.31 -0.58 0.00", "O 0.00 2.71 -2.64 0.01", "Zr 0.59 3.92 0.80 0.01", "O 2.53 -2.96 2.40 0.00", "O -0.06 2.68 2.44 0.00"]}, "spin_on_all_atoms_by_element": {"HSE06": {"C": 0.56, "Hf": 0.09, "O": 0.26, "Y": 0.0, "Zr": 0.08}, "DD-PBE0": {"C": 0.56, "Hf": 0.09, "O": 0.27, "Y": 0.0, "Zr": 0.08}, "r²SCAN": {"C": 0.56, "Hf": 0.09, "O": 0.26, "Y": 0.0, "Zr": 0.09}, "PBEsol": {"C": 0.51, "Hf": 0.1, "O": 0.3, "Y": 0.0, "Zr": 0.1}}, "isotopes": {"¹³C": {"I": "1/2", "γ/2π_MHz/T": 10.708, "natural_abundance_percent": 1.07, "tests_on_radicals": {"with s-like spin": {"all_electron_a_in_HSE06_MHz": 288, "VASP's_error_percent": {"HSE06": 1, "r²SCAN": 9, "PBEsol": 5}}, "with pure p spin": {"all_electron_a_in_HSE06_MHz": 83.2, "VASP's_error_percent": {"HSE06": 5, "r²SCAN": 40, "PBEsol": 19}}, "VASP's_error_in_b_in_HSE06_percent": 3}}, "⁸⁹Y": {"I": "1/2", "γ/2π_MHz/T": -2.095, "natural_abundance_percent": 100.0, "tests_on_radicals": {"with pure d spin": "none", "with s-like spin": {"all_electron_a_in_HSE06_MHz": -782, "VASP's_error_percent": {"HSE06": 3, "r²SCAN": 4, "PBEsol": 3}}, "VASP's_error_in_b_in_HSE06_percent": 8}}, "¹⁷⁷Hf": {"I": "7/2", "γ/2π_MHz/T": 1.728, "Q_barn": 3.37, "natural_abundance_percent": 18.6, "tests_on_radicals": {"with pure d spin": "none", "with s-like spin": {"all_electron_a_in_HSE06_MHz": 511, "VASP's_error_percent": {"HSE06": 10, "r²SCAN": 10, "PBEsol": 12}}, "VASP's_error_in_b_in_HSE06_percent": -7}}, "¹⁷O": {"I": "5/2", "γ/2π_MHz/T": -5.774, "Q_barn": -0.0256, "natural_abundance_percent": 0.038, "tests_on_radicals": {"with s-like spin": {"all_electron_a_in_HSE06_MHz": -275, "VASP's_error_percent": {"HSE06": 3, "r²SCAN": 15, "PBEsol": 6}}, "with pure p spin": {"all_electron_a_in_HSE06_MHz": -58.8, "VASP's_error_percent": {"HSE06": 5, "r²SCAN": 69, "PBEsol": 19}}, "VASP's_error_in_b_in_HSE06_percent": 2}}, "⁹¹Zr": {"I": "5/2", "γ/2π_MHz/T": -3.975, "Q_barn": -0.176, "natural_abundance_percent": 11.22, "tests_on_radicals": {"with pure d spin": {"all_electron_a_in_HSE06_MHz": 241, "VASP's_error_percent": {"HSE06": 16, "r²SCAN": 58}}, "with s-like spin": {"all_electron_a_in_HSE06_MHz": -255, "VASP's_error_percent": {"HSE06": -12, "r²SCAN": -9, "PBEsol": -10}}, "VASP's_error_in_b_in_HSE06_percent": 0}}}, "about_the_shells": "No symmetry was imposed on the runs. The approximate point group has those of the crystal's operations that keep the nearby atoms within 0.07 Å (0.2 Å in a flexible network, if its bonds match), and the main spins and their couplings within 15%, in HSE06 or on a mesh if one was run. Spins and tensors are averaged over it, since the supercell and its k-point often have less symmetry than the defect. Where they split like nuclei by more than that, the group found is too low. A shell is the nuclei of one element that lie about as far from the defect's middle and whose principal values match within about 5% of the largest, by symmetry or by chance. Its values are their mean, and its place, neighbours and axis are those of one of them. Only the defect's own atoms, those with the most spin and the most strongly coupled are given, and none that lies nearly as close to the defect's image in the next cell. The values are for one frozen structure, whose spin can be gathered on fewer atoms than ESR finds. A real centre that hops or tunnels between like distortions shows their average, and one on another of the host's sites may differ.", "approximate_point_group": "C1", "shells": [{"nucleus": "¹³C", "count": 1, "role": "the defect's own and the one with the most spin in HSE06", "place_Å": "-0.20 1.49 -0.24", "neighbours": "2 O at 1.38 to 1.39 Å, 1 Hf at 2.26 Å and 2 Zr at 2.34 to 2.75 Å", "spin_on_each_atom": {"HSE06": 0.564, "DD-PBE0": 0.557, "r²SCAN": 0.56, "PBEsol": 0.506}, "spin_in_its_sphere_in_HSE06": {"s": 0.021, "p": 0.314}, "isotropic_a_MHz": {"HSE06": 73.2, "DD-PBE0": 68.9, "r²SCAN": 126, "PBEsol": 51.8}, "core's_part_of_a_in_HSE06_MHz": -70.6, "axial_b_MHz": {"HSE06": 63.1, "DD-PBE0": 62.3, "r²SCAN": 65.6, "PBEsol": 55.2}, "principal_values_in_HSE06_MHz": [199, 12.0, 8.32], "axis_of_b_in_HSE06": "-0.17 -0.21 0.96"}, {"nucleus": "⁸⁹Y", "count": 1, "role": "the defect's own", "place_Å": "0.69 -1.50 0.84", "from_the_nearest_atom_with_the_most_spin_Å": 3.3, "neighbours": "7 O at 2.11 to 2.82 Å", "spin_on_each_atom": {"HSE06": -0.002, "DD-PBE0": -0.002, "r²SCAN": -0.002, "PBEsol": -0.001}, "spin_in_its_sphere_in_HSE06": {"d": -0.001}, "isotropic_a_MHz": {"HSE06": 0.43, "DD-PBE0": 0.41, "r²SCAN": 0.43, "PBEsol": 0.35}, "axial_b_MHz": {"HSE06": -0.06, "DD-PBE0": -0.06, "r²SCAN": -0.06, "PBEsol": -0.07}, "principal_values_in_HSE06_MHz": [0.52, 0.46, 0.3], "axis_of_b_in_HSE06": "0.25 0.71 -0.66"}, {"nucleus": "¹⁷⁷Hf", "count": 1, "place_Å": "1.00 1.01 -2.10", "from_the_nearest_atom_with_the_most_spin_Å": 2.26, "neighbours": "6 O at 2.02 to 2.30 Å and 1 C at 2.26 Å", "spin_on_each_atom": {"HSE06": 0.077, "DD-PBE0": 0.076, "r²SCAN": 0.075, "PBEsol": 0.077}, "spin_in_its_sphere_in_HSE06": {"s": 0.001, "p": 0.006, "d": 0.066}, "isotropic_a_MHz": {"HSE06": 44.0, "DD-PBE0": 43.3, "r²SCAN": 40.1, "PBEsol": 36.9}, "axial_b_MHz": {"HSE06": 10.9, "DD-PBE0": 10.9, "r²SCAN": 10.4, "PBEsol": 10.4}, "principal_values_in_HSE06_MHz": [65.9, 34.4, 31.8], "axis_of_b_in_HSE06": "0.84 -0.02 -0.55"}, {"nucleus": "¹⁷O", "count": 1, "place_Å": "1.08 1.99 -0.02", "from_the_nearest_atom_with_the_most_spin_Å": 1.38, "neighbours": "1 C at 1.38 Å, 2 Zr at 2.16 to 2.50 Å and 1 Hf at 2.30 Å", "spin_on_each_atom": {"HSE06": 0.094, "DD-PBE0": 0.094, "r²SCAN": 0.09, "PBEsol": 0.095}, "spin_in_its_sphere_in_HSE06": {"s": 0.001, "p": 0.062}, "isotropic_a_MHz": {"HSE06": -10.0, "DD-PBE0": -9.05, "r²SCAN": -18.6, "PBEsol": -3.67}, "core's_part_of_a_in_HSE06_MHz": 11.6, "axial_b_MHz": {"HSE06": -16.1, "DD-PBE0": -16.0, "r²SCAN": -15.0, "PBEsol": -15.1}, "principal_values_in_HSE06_MHz": [-42.2, 6.8, 5.35], "axis_of_b_in_HSE06": "0.10 -0.10 0.99", "quadrupole_coupling_eQVzz/h_MHz": {"HSE06": -6.63, "DD-PBE0": -6.59, "r²SCAN": -6.63, "PBEsol": -6.06}, "η_in_HSE06": 0.53}, {"nucleus": "¹⁷O", "count": 1, "place_Å": "-1.09 2.55 -0.14", "from_the_nearest_atom_with_the_most_spin_Å": 1.39, "neighbours": "1 C at 1.39 Å, 2 Zr at 2.19 to 2.36 Å and 1 Hf at 2.27 Å", "spin_on_each_atom": {"HSE06": 0.083, "DD-PBE0": 0.084, "r²SCAN": 0.081, "PBEsol": 0.087}, "spin_in_its_sphere_in_HSE06": {"s": 0.001, "p": 0.051}, "isotropic_a_MHz": {"HSE06": -9.77, "DD-PBE0": -9.01, "r²SCAN": -18.2, "PBEsol": -4.56}, "core's_part_of_a_in_HSE06_MHz": 9.68, "axial_b_MHz": {"HSE06": -13.8, "DD-PBE0": -13.8, "r²SCAN": -13.1, "PBEsol": -13.4}, "principal_values_in_HSE06_MHz": [-37.4, 5.2, 2.93], "axis_of_b_in_HSE06": "0.08 -0.34 0.94", "quadrupole_coupling_eQVzz/h_MHz": {"HSE06": -6.77, "DD-PBE0": -6.73, "r²SCAN": -6.79, "PBEsol": -6.26}, "η_in_HSE06": 0.35}, {"nucleus": "¹⁷⁷Hf", "count": 1, "place_Å": "-1.75 3.75 -1.95", "from_the_nearest_atom_with_the_most_spin_Å": 3.23, "neighbours": "7 O at 2.03 to 2.27 Å", "spin_on_each_atom": {"HSE06": 0.011, "DD-PBE0": 0.012, "r²SCAN": 0.012, "PBEsol": 0.014}, "spin_in_its_sphere_in_HSE06": {"s": 0.001, "p": 0.001, "d": 0.009}, "isotropic_a_MHz": {"HSE06": 29.8, "DD-PBE0": 30.3, "r²SCAN": 30.4, "PBEsol": 32.8}, "axial_b_MHz": {"HSE06": 1.9, "DD-PBE0": 1.93, "r²SCAN": 1.78, "PBEsol": 2.1}, "principal_values_in_HSE06_MHz": [33.6, 28.2, 27.7], "axis_of_b_in_HSE06": "-0.35 0.70 -0.62"}, {"nucleus": "¹⁷O", "count": 1, "place_Å": "-0.74 -0.04 2.00", "from_the_nearest_atom_with_the_most_spin_Å": 2.77, "neighbours": "1 Zr at 2.09 Å, 2 Hf at 2.11 to 2.29 Å and 1 Y at 2.35 Å", "spin_on_each_atom": {"HSE06": 0.034, "DD-PBE0": 0.034, "r²SCAN": 0.035, "PBEsol": 0.038}, "spin_in_its_sphere_in_HSE06": {"s": 0.002, "p": 0.022}, "isotropic_a_MHz": {"HSE06": -13.7, "DD-PBE0": -13.4, "r²SCAN": -16.1, "PBEsol": -11.6}, "core's_part_of_a_in_HSE06_MHz": 3.62, "axial_b_MHz": {"HSE06": -4.91, "DD-PBE0": -4.97, "r²SCAN": -5.25, "PBEsol": -5.32}, "principal_values_in_HSE06_MHz": [-23.6, -8.96, -8.71], "axis_of_b_in_HSE06": "-0.48 -0.49 0.73", "quadrupole_coupling_eQVzz/h_MHz": {"HSE06": -1.35, "DD-PBE0": -1.34, "r²SCAN": -1.35, "PBEsol": -1.26}, "η_in_HSE06": 0.43}, {"nucleus": "⁹¹Zr", "count": 1, "place_Å": "-2.19 0.96 0.87", "from_the_nearest_atom_with_the_most_spin_Å": 2.34, "neighbours": "6 O at 2.06 to 2.19 Å and 1 C at 2.34 Å", "spin_on_each_atom": {"HSE06": 0.069, "DD-PBE0": 0.07, "r²SCAN": 0.069, "PBEsol": 0.078}, "spin_in_its_sphere_in_HSE06": {"s": 0.006, "p": 0.002, "d": 0.048, "f": 0.001}, "axial_b_MHz": {"HSE06": -5.26, "DD-PBE0": -5.25, "r²SCAN": -4.85, "PBEsol": -5.15}, "principal_values_in_HSE06_MHz": [-9.9, 8.46, 3.3], "axis_of_b_in_HSE06": "0.91 -0.23 -0.34", "quadrupole_coupling_eQVzz/h_MHz": {"HSE06": 26.9, "DD-PBE0": 26.7, "r²SCAN": 26.5, "PBEsol": 25.4}, "η_in_HSE06": 0.05}], "agreement_between_methods": {"about": "Each is against HSE06. The overlap is 1 − Σ|s − s′|/Σ(|s| + |s′|) over all atoms, and is 1 where their spins are the same. The counts and the mean are over the shells above that have a principal value of 5 MHz or more in HSE06, and the mean is of the changes' sizes, in the principal value whose axis lies nearest to that of HSE06's largest. DD-PBE0 has nearly HSE06's share of exact exchange in this host, so their agreement is little test.", "DD-PBE0": {"overlap_of_the_atoms'_spins": 0.99, "shells_with_the_same_sign_of_a": "7 of 7", "same_strongest_shell": true, "mean_change_in_the_largest_principal_value_percent": 2}, "r²SCAN": {"overlap_of_the_atoms'_spins": 0.99, "shells_with_the_same_sign_of_a": "7 of 7", "same_strongest_shell": true, "mean_change_in_the_largest_principal_value_percent": 14}, "PBEsol": {"overlap_of_the_atoms'_spins": 0.94, "shells_with_the_same_sign_of_a": "7 of 7", "same_strongest_shell": true, "mean_change_in_the_largest_principal_value_percent": 13}}, "host_crystal": {"space_group": "Pc", "primitive_cell_Å": ["0.0000 5.0511 0.0000", "-0.0077 0.0000 5.0781", "5.2654 0.0000 -0.0080"], "supercell_matrix": [[-2, 1, -1], [1, -2, -1], [-1, -2, 1]], "nearest_image_Å": 12.5}, "run_times": ["a rough start in PBEsol or PBEsol+U, an HSE06 relaxation, and the couplings in HSE06 and then in the three other methods, in VASP (144 atoms): 12,934 s on 16 vCPUs (AMD EPYC)."]}